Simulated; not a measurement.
{"material": "amorphous Sc₂₈Al₂₅Hf₂₅Sr₂₂ oxynitride with 25% N", "family": "amorphous high-κ oxides", "design": {"base": "Hf", "second": "Sr", "second_percent": 22, "third": "Al", "third_percent": 25, "fourth": "Sc", "fourth_percent": 28, "nitrogen": 25}, "nominal_atomic_percent": {"Al": 10.65, "Hf": 10.65, "N": 14.35, "O": 43.04, "Sc": 11.93, "Sr": 9.37}, "method": "The learned potential PET-MAD-S 1.6 cooled 6 melts of about 102 atoms (starting temperature 4200 to 4500 K) at 93 to 99 K/ps, with its pressure corrected to DFT's, to 45% of their starting temperature, and then to 300 K in a few ps. r²SCAN+rVV10 then relaxed each glass's atoms and volume at 0 K. Springs kept the hot anions from pairing. So fast a quench leaves more disorder than a real glass has, and the composition may really crystallise or unmix. VASP then calculated the cells in r²SCAN+rVV10 at one k-point, without spin. A cell counts as relaxed if no force is over 0.15 eV/Å. A learned potential proposes how the ions follow a strain or a field, and directions in which it slides are pinned. That can leave one cell's modulus a fifth too high. The moduli are Voigt's averages, an upper bound. Neighbours are counted within 1.32 times the cation's usual distance to its three nearest anions, and their means are over the cations. The mean bond length averages each kind of bond's median. The formation energy is from the elements' crystals and molecules, whose runs had their own cutoff and k-meshes, with no correction. The electrons' responses are plain r²SCAN's. The spectrum is of independent electrons on a finer mesh, with the empty bands raised by HSE06's shift. Tauc's line is fitted where α is 30,000 to 200,000 per cm, and no gap is given where it ends well below the cells' lowest transitions. The index is at 633 nm, from ε∞ in a finite field, with that spectrum's dispersion.", "check_against_measurements": {"summary": "Against measurements on dense films and bulk glasses of oxides and oxynitrides, this method's mean error, and its root-mean-square error in a change, were: density 1% low and 5% (45 cases); Young's modulus 18% low and 21% (29 cases); index 1% high and 3% (34 cases); dielectric constant κ 3% low and 37% (76 cases); Tauc gap 13% low and 23% (31 cases, and 1 with no value). Over amorphous materials of all sorts, they were 1% high and 2% for 50 bond lengths, and 1% high and 13% for 53 coordination numbers. No formation energy or thermal conductivity was compared.", "properties": {"density": {"bar": "met", "least_change_taken_as_resolved": "12%"}, "Young's modulus": {"bar": "missed, with an error in a change of 21% (23% among films), against a bar of 11% and 64% for predicting no change", "least_change_taken_as_resolved": "26%"}, "refractive index": {"bar": "missed, with an error in a change of 4.1% among films, against a bar of 3.5% and 19% for predicting no change", "least_change_taken_as_resolved": "7%"}, "dielectric constant κ": {"bar": "missed, with an error in a change of 37% (45% among films), against a bar of 15% and 90% for predicting no change", "least_change_taken_as_resolved": "57%"}, "Tauc gap": {"bar": "missed, with an error in a change of 23%, against a bar of 9% and 39% for predicting no change", "least_change_taken_as_resolved": "26%"}, "mean bond length": {"bar": "missed, with an error in a change of 2.7% among films, against a bar of 2% and 22% for predicting no change", "least_change_taken_as_resolved": "4%"}, "mean coordination number": {"bar": "missed, with an error in a change of 13% (15% among films), against a bar of 10% and 69% for predicting no change", "least_change_taken_as_resolved": "17%"}}}, "density_g_per_cm3": {"mean": 5.41, "standard_error": 0.07, "cells": 6}, "youngs_modulus_gpa": {"mean": 116.709, "standard_error": 2.585, "cells": 6}, "refractive_index": {"mean": 2.065, "standard_error": 0.015, "cells": 4}, "static_dielectric_constant": {"mean": 16.494, "standard_error": 0.686, "cells": 4}, "tauc_gap_ev": {"mean": 3.976, "standard_error": 0.047, "cells": 4}, "mean_coordination": {"mean": 5.438, "standard_error": 0.069, "cells": 6}, "mean_bond_length_angstrom": {"mean": 2.187, "standard_error": 0.01, "cells": 6}, "formation_energy_ev_per_atom": {"mean": -2.987, "standard_error": 0.008, "cells": 6}, "reuss_lower_bound_on_youngs_modulus_gpa": 107.235, "neighbours": {"Al": {"N": {"number": 1.338, "median_distance_angstrom": 1.876}, "O": {"number": 2.846, "median_distance_angstrom": 1.79}}, "Hf": {"N": {"number": 2.031, "median_distance_angstrom": 2.115}, "O": {"number": 3.585, "median_distance_angstrom": 2.092}}, "N": {"Al": {"number": 0.989, "median_distance_angstrom": 1.876}, "Hf": {"number": 1.5, "median_distance_angstrom": 2.115}, "Sc": {"number": 1.159, "median_distance_angstrom": 2.147}, "Sr": {"number": 0.693, "median_distance_angstrom": 2.746}}, "O": {"Al": {"number": 0.706, "median_distance_angstrom": 1.79}, "Hf": {"number": 0.889, "median_distance_angstrom": 2.092}, "Sc": {"number": 1.115, "median_distance_angstrom": 2.108}, "Sr": {"number": 1.229, "median_distance_angstrom": 2.574}}, "Sc": {"N": {"number": 1.397, "median_distance_angstrom": 2.147}, "O": {"number": 4.0, "median_distance_angstrom": 2.108}}, "Sr": {"N": {"number": 1.07, "median_distance_angstrom": 2.746}, "O": {"number": 5.649, "median_distance_angstrom": 2.574}}}, "spectrum": {"note": "Near and below the gap it includes the defect states that so fast a quench leaves.", "photon_energy_ev": [3.0, 3.5, 4.0, 4.5, 5.0, 5.5, 6.0, 6.5, 7.0], "epsilon_2": [0.0, 0.0, 0.026, 0.338, 1.185, 2.088, 2.931, 3.635, 4.108]}, "notes_on_the_results": {"remarks": ["HSE06's highest filled and lowest empty levels at Γ, which may be a defect's, lie 4.08, 3.97, 4.13, 3.74 eV apart in the cells. It puts the six levels on each side of the gap 0.93 eV further apart, on average, than r²SCAN does.", "Tauc's line is fitted to the cells' mean r²SCAN spectrum of independent electrons, raised by that much, where α is 30,000 to 200,000 cm⁻¹. α first reaches 10,000 cm⁻¹ at 4.30 eV and 100,000 cm⁻¹ at 4.90 eV.", "The cells' own indices are 2.104, 2.060, 2.064, 2.033, and those cells' mean density is 5.432 g/cm³."]}, "run_times": ["melt and quench on the learned potential PET-MAD-S 1.6 (with VASP's single points, to correct its pressure), 6 runs (99 to 103 atoms): 6,937 to 10,936 s each on 4 vCPUs (AMD EPYC).", "r²SCAN+rVV10 relaxation in VASP, 6 runs (99 to 103 atoms): 539 to 1,393 s each on 16 vCPUs (AMD EPYC, Intel Xeon).", "r²SCAN response to a field in VASP, 4 runs (99 to 103 atoms): 1,014 to 4,088 s each on 16 vCPUs (AMD EPYC, Intel Xeon).", "r²SCAN+rVV10 force constants in VASP, 4 runs (99 to 103 atoms): 570 to 2,225 s each on 16 vCPUs (AMD EPYC).", "r²SCAN+rVV10 elastic constants in VASP, 6 runs (99 to 103 atoms): 1,191 to 1,968 s each on 16 vCPUs (AMD EPYC, Intel Xeon).", "HSE06 levels in VASP, 4 runs (99 to 103 atoms): 224 to 359 s each on 16 vCPUs (AMD EPYC, Intel Xeon).", "r²SCAN optical spectrum in VASP, 4 runs (99 to 103 atoms): 589 to 909 s each on 16 vCPUs (AMD EPYC, Intel Xeon)."]}